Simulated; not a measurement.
{"formula": "KNaMg2Cl6", "space_group": "C2/c", "property": "spin–orbit splittings at the band edges", "method": {"name": "r²SCAN with spin–orbit coupling", "program": "dft", "known_error": "In our tests on 11 semiconductors with no atom heavier than tellurium, r²SCAN's split-off energies were typically 5% under the measured ones (in Carrier and Wei, arXiv:cond-mat/0403409), while its gaps are usually too narrow, and its spin splittings have had only one test against measurement (Sakano et al., arXiv:1205.3005)."}, "notes": ["The bands, and so the gap, were made self-consistent with spin–orbit coupling, with no atom moved.", "The crystal has an inversion, which with time reversal keeps every level twofold, so no band's spins are split.", "Coordinates of k are in the reciprocal axes of the conventional cell.", "The remaining notes are on the crystal's structure and ground state.", "The gap of a halide in r²SCAN+rVV10 is typically 25 to 35% too narrow, by our tests."], "structure": {"cell": {"a": 12.944, "b": 12.681, "c": 6.845, "beta": 98.16}, "sites": [["K", "4e", 0, 0.0934, 0.25], ["Na", "4e", 0, 0.7241, 0.25], ["Mg", "8f", 0.1932, 0.4134, 0.2876], ["Cl", "8f", 0.119, 0.2743, 0.1069], ["Cl", "8f", 0.1265, 0.102, 0.6607], ["Cl", "8f", 0.1391, 0.4292, 0.6071]], "relaxed_in": "r²SCAN+rVV10", "starting_structure": "a calculated one from the Alexandria database"}, "values": {"r²SCAN_gap_without_the_coupling_eV": 5.38, "r²SCAN_gap_with_the_coupling_eV": 5.38, "valence_top_at": "zone-boundary point k = (1, 0, 0)", "conduction_bottom_at": "Γ", "valence_spin_splitting_meV": 0, "valence_spin_splitting_coefficient_α_eV_Å": 0, "conduction_spin_splitting_meV": 0, "conduction_spin_splitting_coefficient_α_eV_Å": 0}, "ground_state": {"method": "r²SCAN+rVV10", "program": "dft", "energy_above_hull_meV_per_atom": 94, "magnetic_order": "none"}, "notes_on_the_results": {"notes": ["Without the coupling, neither edge is a threefold level that lies clear of the other bands, so no split-off energy is given."]}, "run_times": {"this_property": ["r²SCAN single point (20 atoms, 24 k-points): 24 s on 4 vCPUs (Intel Xeon).", "r²SCAN single point (20 atoms, 75 k-points): 11 s on 16 vCPUs (Intel Xeon).", "r²SCAN single point with band energies (20 atoms, 24 k-points, bands at 56 k-points): 22 s on 16 vCPUs (Intel Xeon).", "r²SCAN single point with band energies (20 atoms, 24 k-points, bands at 10 k-points): 29 s on 4 vCPUs (Intel Xeon).", "r²SCAN+SOC single point with band energies (20 atoms, 24 k-points, with a search for the band edges over many further k-points): 30 s on 16 vCPUs (Intel Xeon).", "Together these used 20 vCPU-minutes."]}}